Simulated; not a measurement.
{"formula": "Al3CrS6", "space_group": "R3", "property": "lattice thermal conductivity", "of": {"temperature_K": 600}, "method": {"name": "the phonons' Boltzmann equation with three-phonon, four-phonon and isotope scattering but none by spins, and wave-like tunnelling between branches, on forces from r²SCAN", "program": "The DFT code, phono3py 4.13 and FourPhonon 1.3, with our own scripts for the force constants", "known_error": "In our test of r²SCAN near 300 K on 44 crystals that are bonded in three dimensions, it lay typically 13% above single crystals' measured values and 50% above polycrystals', and one in ten was off by a factor of 2. None of those was a metal or a magnet, or held hydrogen."}, "notes": ["The crystal is taken as perfectly ordered, and any mixing of its elements on one kind of site, as in a solid solution, would usually lower the conductivity, and greatly if their masses differ widely.", "The conductivity is a mean over directions, for the perfect lattice as it is at 0 K, whether or not that survives to this temperature.", "The force constants were fitted to the forces in 70 randomly displaced supercells, with Born charges found by perturbation theory with PBEsol+U, on the crystal as relaxed in that, with a U of 2.8 eV on Cr.", "The strongest bonds set the cubic forces' share, which says little of a loosely held atom.", "The carriers' medians are weighted by the heat that each mode carries, and that of the free path needn't be the product of the other two. These medians follow whichever modes still carry the heat, so more scattering can raise them.", "Branches are counted from the lowest at each wavevector.", "The phonons' mesh has 1,089 wavevectors, and a listed mode's share of the heat is that of all its equivalent wavevectors together. The modes nearest Γ also stand for the longer waves that the mesh misses, so their shares, and those of the lowest frequencies, depend on the mesh.", "Tunnelling between branches is in the conductivity, and is left out of the shares of the heat and of the medians.", "An element's sites are numbered in the order in which the structure lists them.", "The heat capacity and the diffusivity too are the vibrations' alone.", "Wavevectors q are in the reciprocal axes of the conventional cell.", "The remaining notes are on the crystal's structure and ground state.", "r²SCAN can choose the wrong magnetic order, or give one to a crystal that really has none."], "caution": "The crystal's structure or ground state is in some doubt; see the notes after the results.", "values": {"conductivity_W_per_m_K": 3.5, "conductivity_by_axis_W_per_m_K": {"a": 3.9, "b": 3.9, "c": 2.7}, "isotopically_pure_conductivity_W_per_m_K": 3.5, "conductivity_in_100_nm_grains_W_per_m_K": 2.9, "conductivity_by_axis_within_one_100_nm_grain_W_per_m_K": {"a": 3.2, "b": 3.2, "c": 2.1}, "frequency_below_which_heat_is_carried_in_100_nm_grains_cm-1": {"50%": 96, "90%": 240}, "percent_of_heat_by_the_lowest_three_branches_in_100_nm_grains": 80, "lattice_thermal_diffusivity_mm2_per_s": 1.6, "isochoric_heat_capacity_MJ_per_m3_K": 2.26, "heat_carriers": {"median_free_path_nm": 14, "median_speed_km_per_s": 3.9, "median_lifetime_ps": 3.3, "percent_of_heat_capacity_that_carries_half_the_heat": 1.0}, "frequency_below_which_heat_is_carried_cm-1": {"50%": 85, "90%": 188}, "percent_of_heat_by_frequency_cm-1": {"0 to 50": 27, "50 to 100": 34, "100 to 150": 24, "150 to 200": 6, "200 to 250": 2, "250 to 300": 3, "over 300": 4}, "percent_of_heat_by_branch": {"1": 19, "2": 33, "3": 32, "4": 3, "5": 1, "6": 1, "7 to 30": 11}, "modes_that_carry_the_most_heat": [{"branch": 3, "at": "q = (1/11, 0, 0)", "equivalent_wavevectors": 6, "frequency_cm-1": 44, "speed_km_per_s": 7.3, "lifetime_ps": 18, "percent_of_heat": 6.8}, {"branch": 2, "at": "q = (0, 1/11, 1/3)", "equivalent_wavevectors": 6, "frequency_cm-1": 38, "speed_km_per_s": 4.2, "lifetime_ps": 25, "percent_of_heat": 3.0}, {"branch": 2, "at": "q = (1/11, 0, 0)", "equivalent_wavevectors": 6, "frequency_cm-1": 26, "speed_km_per_s": 4.5, "lifetime_ps": 21, "percent_of_heat": 3.0}, {"branch": 2, "at": "q = (1/11, 0, 1/3)", "equivalent_wavevectors": 6, "frequency_cm-1": 38, "speed_km_per_s": 4.2, "lifetime_ps": 24, "percent_of_heat": 3.0}, {"branch": 3, "at": "q = (0, 0, 1/3)", "equivalent_wavevectors": 2, "frequency_cm-1": 43, "speed_km_per_s": 6.5, "lifetime_ps": 22, "percent_of_heat": 2.8}, {"branch": 3, "at": "q = (1/11, 1/11, 0)", "equivalent_wavevectors": 6, "frequency_cm-1": 75, "speed_km_per_s": 7.1, "lifetime_ps": 6.7, "percent_of_heat": 1.9}, {"branch": 3, "at": "q = (1/11, 0, 1/3)", "equivalent_wavevectors": 6, "frequency_cm-1": 57, "speed_km_per_s": 6.3, "lifetime_ps": 5.7, "percent_of_heat": 1.6}, {"branch": 3, "at": "q = (0, 1/11, 1/3)", "equivalent_wavevectors": 6, "frequency_cm-1": 57, "speed_km_per_s": 6.2, "lifetime_ps": 5.5, "percent_of_heat": 1.5}], "heat_capacity_weighted_anharmonic_linewidth_percent_of_frequency": 3.2, "cubic_forces_at_classical_thermal_displacements_percent_of_harmonic": 22, "four_phonon_percent_of_heat_carrying_phonons_scattering": 7, "tunnelling_percent_of_conductivity": 16}, "structure": {"cell": {"a": 6.009, "c": 16.947}, "sites": [["Al", "3a", 0, 0, 0], ["Al", "3a", 0, 0, 0.1782], ["Al", "3a", 0, 0, 0.4976], ["Cr", "3a", 0, 0, 0.8225], ["S", "9b", 0.0099, 0.3216, 0.0878], ["S", "9b", 0.0208, 0.6771, 0.5778]], "relaxed_in": "r²SCAN", "starting_structure": "a calculated one from the Alexandria database"}, "ground_state": {"method": "r²SCAN", "program": "dft", "energy_above_hull_meV_per_atom": 38, "magnetic_order": "antiferromagnetic"}, "notes_on_the_results": {"notes": ["The forces are those of the antiferromagnetic state that was calculated, at 0 K. Its spins then have less symmetry than the crystal, so the fit averages the force constants over their domains, and misses the harmonic forces by 0.6%. Heat that the spins carry is left out, and so is their scattering of phonons. That scattering would lower the lattice's part, above all where the spins are disordered. In our test at 300 K, MnF₂, MnO and MnTe, and NiO and Fe₂O₃ with a U, came out at 0.7 to 1.4 times their measured conductivities, but Cr₂O₃ at 3.4 times.", "The conductivity would be 7% higher without four-phonon scattering, and unchanged in the relaxation-time approximation.", "Our own correction for the longest sound waves, which phono3py's mesh samples poorly, gives 9% of the conductivity.", "The grains' walls are taken to scatter every phonon. The conductivity in grains includes 0.56 W/(m K) of tunnelling, which was calculated again with the walls' scattering added to the modes' widths. The values by axis within one grain include tunnelling.", "Tunnelling isn't calculated again for the mean values without four-phonon scattering and with one isotope of each element, but is held at 0.56 W/(m K).", "By the fitted force constants, the lowest optical mode at Γ is 170 cm⁻¹, with 55% of its kinetic energy on Al (48% on Al3), 31% on S (16% on S1 and 15% on S2) and 15% on Cr; and the lowest mode of the waves that double the cell, at q = (0, 0, 3/2), is 77 cm⁻¹, moving the atoms mostly perpendicular to c, with 58% of its kinetic energy on S (29% on S1 and 28% on S2), 22% on Cr and 21% on Al (12% on Al2). A mode can be low because its atoms are heavy, so these shares needn't show which atom is held most loosely.", "A separate calculation of its harmonic spectrum, by frozen waves, found no imaginary mode at its own wavevectors.", "The remaining notes are on the crystal's structure and ground state.", "Without a U, the gap in r²SCAN of a compound with moments on an open d shell can be several times too narrow."]}, "run_times": {"this_property": ["Drawing of randomly displaced supercells: 2 s on 4 vCPUs (AMD EPYC).", "r²SCAN single point, 74 runs (spin-polarised): from 13 s (60 atoms, 6 k-points) to 62 s (100 atoms, 12 k-points) on 16 vCPUs (AMD EPYC), summing to 32 min.", "PBEsol+U single point (20 atoms, 32 k-points, spin-polarised): 11 s on 4 vCPUs (AMD EPYC).", "PBEsol+U single point (20 atoms, 120 k-points, spin-polarised): 26 s on 16 vCPUs (AMD EPYC).", "PBEsol+U relaxation (20 atoms, 32 k-points, spin-polarised, 5 steps): 14 s on 16 vCPUs (AMD EPYC).", "PBEsol+U single point with band energies, 2 runs (20 atoms, 120 k-points, spin-polarised): 27 s (bands at 22 k-points) and 44 s (bands at 113 k-points) on 16 vCPUs (AMD EPYC).", "PBEsol+U DFPT permittivity and Born charges with their ground state (20 atoms, 48 k-points, further k-points of its own for the field's response, spin-polarised): 85 s on 16 vCPUs (AMD EPYC).", "phono3py and FourPhonon, phonon Boltzmann transport with three-phonon scattering and randomly sampled four-phonon processes, after a fit of force constants to given forces (10 atoms, 1,089 three-phonon q-points): 4.7 min on 16 vCPUs (AMD EPYC).", "Together these used 11 vCPU-hours."]}}